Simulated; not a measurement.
{"formula": "LaFeN3", "space_group": "P-1", "property": "magnetic moments under pressure", "method": {"name": "r²SCAN, from cells of slightly less and more volume with the shape and atoms relaxed, at 0 K", "program": "dft", "known_error": "In our tests of r²SCAN on three strongly magnetic metals, the net moment's fall with pressure was within 12% of the measured one in two of them, but three times too small in YFe₂, and in 29 crystals whose d ln m/d ln V was 1 or more, another meta-GGA found no magnetic order in half, and typically differed by a factor of two in the rest."}, "notes": ["The remaining notes are on the crystal's structure and ground state.", "r²SCAN can give a metal moments that are too large, or that the real one lacks, and can choose the wrong order."], "caution": "The crystal's structure or ground state is in some doubt; see the notes after the results.", "structure": {"cell": {"a": 4.065, "b": 5.432, "c": 6.404, "alpha": 72.73, "beta": 82.2, "gamma": 79.83}, "sites": [["La", "2i", 0.2243, 0.1717, 0.2332], ["Fe", "2i", 0.3606, 0.3914, 0.6682], ["N", "2i", 0.0026, 0.2925, 0.8445], ["N", "2i", 0.3, 0.7291, 0.0871], ["N", "2i", 0.3612, 0.7465, 0.5422]], "relaxed_in": "r²SCAN", "starting_structure": "a guess, made by putting other elements into another crystal's structure, and relaxing or resizing it with learned potentials"}, "values": {"log_moment_slope_with_log_volume": 1.13, "hydrostatic_bulk_modulus_GPa": 98.6}, "ground_state": {"method": "r²SCAN", "program": "dft", "energy_above_hull_meV_per_atom": 150, "magnetic_order": "antiferromagnetic"}, "notes_on_the_results": {"notes": ["With 2% less and more volume (steps of 0.02 in ln V), and the shape and atoms relaxed, in the same magnetic order, the pressure changes by +2.06 and −1.89 GPa, which is a bulk modulus of 98.6 GPa. Each 1% of volume changes a by 0.24%, b by 0.71% and c by 0.30%, and the angles too.", "The integral of the spin density's size, which is 0.64 μB per atom, changes by −2.34% when squeezed and by +2.17% when stretched, so d ln m/d ln V is 1.13.", "The remaining notes are on the crystal's structure and ground state.", "The crystal's relaxation began in space group C2/m with 10 atoms in the primitive cell, and didn't keep that symmetry.", "The pattern of the opposed spins is in doubt, since the order that was lowest in rougher runs seems to lack a change of structure by which the ground state gained.", "Against the structure on which the magnetic orders were first compared, the lowest one's relaxation strains the crystal by up to 13.3% and shifts atoms by up to 0.45 Å.", "The ground state's bands, in r²SCAN, touch or overlap only slightly, and that functional can close a real gap."]}, "run_times": {"this_property": ["r²SCAN relaxation in a fixed cell, 11 runs (20 atoms, 324 k-points, spin-polarised): from 56 s (2 steps) to 2.6 min (7 steps) on 16 vCPUs (AMD EPYC), summing to 20 min."]}}